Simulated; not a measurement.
{"formula": "RbCuMnSe2S", "space_group": "P2_1/m", "property": "band gap", "method": {"name": "HSE06, without phonons or spin–orbit coupling", "program": "dft", "known_error": "In our tests HSE06 and r²SCAN disagreed on which magnets are half-metals, as on Co₂MnSi and Co₂FeSi, and we have no test of one spin's gap against measurement."}, "notes": ["HSE06 exaggerates a metal's splitting of the spins, and can make a half-metal of one that really has no such gap, or no moments.", "The calculation keeps the crystal's symmetry, so it could miss a gap that needs orbitals or charges to order, or atoms to pair.", "The remaining notes are on the crystal's structure and ground state.", "Without a U, r²SCAN can turn an insulating sulfide or selenide with moments into a metal, as r²SCAN did GaV₄S₈ in our tests, though most such metals had no gap in HSE06 either.", "r²SCAN can give a metal moments that are too large, or that the real one lacks, and can choose the wrong order."], "structure": {"cell": {"a": 8.79, "b": 3.775, "c": 9.269, "beta": 113.59}, "sites": [["Rb", "2e", 0.268, 0.25, 0.2216], ["Cu", "2e", 0.4243, 0.25, 0.9056], ["Mn", "2e", 0.8175, 0.25, 0.3472], ["Se", "2e", 0.3663, 0.25, 0.6276], ["Se", "2e", 0.9827, 0.25, 0.6425], ["S", "2e", 0.7136, 0.25, 0.0677]], "relaxed_in": "r²SCAN", "starting_structure": "a calculated one from the Open Quantum Materials Database"}, "values": {"band_gap_eV": 0.0, "gap_of_one_spin_eV": 2.02}, "ground_state": {"method": "r²SCAN", "program": "dft", "energy_above_hull_meV_per_atom": 36, "band_gap_eV": 0.0, "magnetic_order": "ferromagnetic"}, "notes_on_the_results": {"notes": ["It is a half-metal in HSE06: the minority spin has a gap of 2.02 eV, with the Fermi level about 0.2 eV above the gap's lower edge.", "In r²SCAN it isn't a half-metal."]}, "run_times": {"this_property": ["HSE06 single point with band energies (12 atoms, 63 k-points, bands at 11 k-points, spin-polarised): 2.1 min on 16 vCPUs (Intel Xeon).", "HSE06 single point with band energies (12 atoms, 63 k-points, bands at 11 k-points, spin-polarised): 1.9 min on 32 vCPUs (Intel Xeon).", "PBEsol+U single point, 2 runs (12 atoms, 12 k-points, spin-polarised): 15 to 18 s each on 4 vCPUs (Intel Xeon).", "PBEsol+U search for the lowest filling of the orbitals (12 atoms, 12 k-points, spin-polarised, light settings): 14 s on 4 vCPUs (Intel Xeon).", "Together these used 96 vCPU-minutes."]}}